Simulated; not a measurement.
{"formula": "Mg30CrVO32", "space_group": "P4/mmm", "property": "band gap", "method": {"name": "HSE06, without phonons or spin–orbit coupling", "program": "dft", "known_error": "In our tests on 44 magnetic insulators of 3d metals, HSE06 missed the measured gap, mostly an edge of absorption, by 0.7 eV on average, and was usually too wide."}, "notes": ["Whether the gap is direct is left open, since the calculated cell is nearly 32 copies of a smaller one, whose bands it folds together.", "Excitations within a partly filled d shell can absorb light far below this gap.", "The remaining notes are on the crystal's structure and ground state.", "r²SCAN+U can choose the wrong magnetic order, or give one to a crystal that really has none."], "caution": "The crystal's structure or ground state is in some doubt; see the notes after the results.", "structure": {"cell": {"a": 8.452, "c": 8.394}, "sites": [["Mg", "1a", 0, 0, 0], ["Mg", "1b", 0, 0, 0.5], ["Mg", "2e", 0, 0.5, 0.5], ["Mg", "2f", 0, 0.5, 0], ["Mg", "4j", 0.2493, 0.2493, 0], ["Mg", "4k", 0.2496, 0.2496, 0.5], ["Mg", "8s", 0.2498, 0, 0.2499], ["Mg", "8t", 0.2477, 0.5, 0.2491], ["Cr", "1c", 0.5, 0.5, 0], ["V", "1d", 0.5, 0.5, 0.5], ["O", "2g", 0, 0, 0.2504], ["O", "2h", 0.5, 0.5, 0.2439], ["O", "4i", 0, 0.5, 0.2513], ["O", "4l", 0.2486, 0, 0], ["O", "4m", 0.2495, 0, 0.5], ["O", "4n", 0.2402, 0.5, 0], ["O", "4o", 0.2463, 0.5, 0.5], ["O", "8r", 0.2505, 0.2505, 0.2501]], "relaxed_in": "r²SCAN+U (U = 1 eV on Cr and 1 eV on V)", "starting_structure": "a calculated one from the Materials Project"}, "values": {"band_gap_eV": 2.79, "gap_type": null, "least_direct_gap_eV": null, "sizes_of_the_largest_moments_within_atomic_spheres_μB": {"Cr": 3.12, "V": 2.23}}, "ground_state": {"method": "r²SCAN+U", "program": "dft", "energy_above_hull_meV_per_atom": 22, "band_gap_eV": 1.42, "magnetic_order": "ferrimagnetic", "kind_of_order_is_decided_in_this_method": false}, "notes_on_the_results": {"notes": ["The remaining notes are on the crystal's structure and ground state.", "The lowest calculated mixture of competing phases rests on the fitted energy of Cr, with which that metal's compounds are usually off by 0.1 eV for each of its atoms, and seldom by over 0.3. Alloys and other metal-rich compounds of Cr are left out in r²SCAN+U, and one of them might lower the mixture.", "The magnetic order is undecided, since the lowest states are too close to rank with confidence."]}, "run_times": {"this_property": ["HSE06 single point with band energies (64 atoms, 8 k-points, bands at 3 k-points, spin-polarised): 76 s on 32 vCPUs (Intel Xeon)."]}}